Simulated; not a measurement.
{"material": "amorphous Ni₇₁Hf₁₅Al₁₄", "nominal_atomic_percent": {"Al": 14.0, "Hf": 15.0, "Ni": 71.0}, "how_its_cells_were_made": "The learned potential PET-MAD-S 1.6 cooled 6 melts of about 100 atoms (starting temperature 2100 to 2500 K) at 23 to 27 K/ps, with its pressure corrected to DFT's, to 45% of their starting temperature, and then to 300 K in a few ps. VASP, in r²SCAN at one k-point, with collinear spin from a ferromagnetic start, then relaxed each glass's atoms and volume at 0 K. So fast a quench leaves more disorder than a real glass has, and the composition may really crystallise or unmix.", "cell": "Number 1 of 6. One cell's values scatter about the glass's.", "atoms_in_the_cell": {"Al": 14, "Hf": 15, "Ni": 71}, "structure": {"method": "A learned potential's quench, relaxed in r²SCAN by VASP.", "cubic_cell_side_angstrom": 10.764, "positions_angstrom": {"Al": [[0.05, 5.76, 4.94], [6.7, 3.26, 7.19], [6.96, 8.65, 3.95], [1.45, 0.69, 0.27], [1.97, 8.57, 1.55], [3.37, 3.24, 4.39], [2.17, 1.6, 6.57], [6.85, 4.97, 10.05], [7.86, 10.14, 8.02], [0.44, 10.5, 4.81], [0.78, 4.53, 1.22], [9.39, 6.43, 9.17], [7.95, 2.88, 0.41], [0.12, 3.13, 8.18]], "Hf": [[5.04, 0.82, 5.2], [1.22, 7.73, 8.6], [2.9, 0.52, 2.86], [5.87, 0.73, 0.8], [2.47, 7.54, 5.55], [9.76, 7.84, 1.6], [10.55, 0.27, 8.77], [5.19, 8.26, 1.26], [5.31, 7.14, 8.88], [3.19, 5.06, 10.32], [3.84, 1.84, 9.19], [7.73, 5.24, 4.59], [9.33, 0.42, 1.18], [4.88, 5.3, 6.03], [8.16, 1.81, 5.29]], "Ni": [[7.41, 6.91, 2.43], [9.24, 7.38, 4.13], [6.65, 9.32, 10.03], [0.46, 5.62, 7.31], [5.2, 10.12, 2.98], [5.45, 5.85, 0.99], [6.06, 0.91, 7.74], [5.39, 4.6, 3.09], [1.2, 6.46, 2.79], [2.3, 10.2, 9.16], [7.26, 0.44, 3.21], [1.25, 1.89, 4.31], [8.94, 9.1, 10.15], [2.8, 10.19, 5.11], [1.7, 2.92, 10.25], [9.66, 5.46, 2.75], [0.57, 4.96, 9.59], [9.83, 1.33, 3.47], [9.61, 3.22, 1.99], [3.25, 4.07, 1.95], [0.74, 8.48, 3.69], [0.54, 10.4, 2.35], [3.29, 5.67, 3.8], [4.3, 2.78, 6.76], [3.46, 2.02, 0.92], [7.66, 7.76, 8.27], [7.5, 7.18, 0.03], [3.27, 6.55, 1.61], [7.43, 2.79, 2.98], [5.03, 2.13, 2.86], [8.58, 1.82, 7.88], [9.32, 5.15, 0.38], [3.46, 8.59, 7.66], [5.45, 3.41, 0.75], [0.0, 8.1, 5.9], [10.18, 2.43, 10.42], [4.83, 8.91, 5.32], [2.44, 5.06, 5.9], [6.43, 2.56, 9.44], [7.45, 4.76, 1.75], [9.46, 10.38, 6.31], [3.11, 6.14, 7.93], [1.28, 9.9, 7.0], [3.39, 8.46, 3.36], [10.54, 1.63, 6.34], [0.8, 3.6, 5.93], [8.74, 3.97, 9.01], [7.95, 0.76, 9.92], [3.18, 8.02, 10.2], [7.21, 5.47, 7.67], [9.84, 8.65, 7.97], [9.12, 3.96, 6.61], [9.08, 6.42, 6.64], [9.15, 9.75, 3.69], [1.01, 6.78, 0.28], [7.1, 10.35, 5.65], [4.96, 4.39, 8.58], [5.93, 3.19, 4.87], [2.42, 3.84, 8.04], [6.36, 7.23, 6.17], [9.79, 3.54, 4.32], [0.5, 9.3, 10.65], [5.29, 6.9, 3.84], [5.8, 9.24, 7.41], [3.79, 0.06, 7.26], [4.66, 10.04, 9.34], [7.53, 9.35, 1.56], [1.28, 4.17, 3.56], [8.3, 8.45, 6.01], [1.03, 2.24, 1.94], [3.52, 10.23, 0.57]]}}, "density": {"method": "The volume that VASP's r²SCAN gave after the learned potential's quench.", "known_error": "Against 31 measured amorphous metals it was 3% high on average, and its root-mean-square error in a change was 9%.", "g_per_cm3": 9.62}}